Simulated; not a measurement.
{"formula": "TbOsB2", "space_group": "Pnma", "property": "plasma frequency and Fermi velocity", "method": {"name": "r²SCAN", "program": "Our DFT code and BoltzTraP2 26.3.1", "known_error": "In our tests on 28 metals, its plasma frequencies missed the measured ones by 13% in the median and were mostly too high, most of all in the magnets Fe and FeSn, at 1.7 and 2.6 times the measured."}, "notes": ["BoltzTraP2 interpolated the bands from 432 irreducible k-points. The sums over the Fermi surface are at 300 K, without spin–orbit coupling. The plasma frequency is Drude's, unscreened. All electrons are taken to have one mean free path λ, which isn't calculated. Correlations that make electrons heavier are left out.", "The remaining notes are on the crystal's structure and ground state.", "Tb is calculated as trivalent, with its 4f electrons held in the core, so their moment and levels are left out. Its PAW file is pslibrary's, regenerated with an added f projector that was set by agreement with VASP.", "The ground state's values with spin–orbit coupling are our DFT code's without it, plus the changes that VASP finds in r²SCAN, since our DFT code can't add it with our PAW files that hold 4f electrons in the core."], "values": {"plasma_frequency_eV": 1.88, "rms_fermi_velocity_1e5_m_per_s": 2.14, "resistivity_times_mean_free_path_1e-16_ohm_m2": 32.4, "lowest_plasma_frequency_eV": 1.66, "highest_plasma_frequency_eV": 2.07, "resistivity_times_mean_free_path_along_best_axis_1e-16_ohm_m2": 27.9, "resistivity_times_mean_free_path_along_worst_axis_1e-16_ohm_m2": 37.8}, "structure": {"cell": {"a": 5.893, "b": 5.315, "c": 6.384}, "sites": [["Tb", "4c", 0.009, 0.25, 0.164], ["Os", "4c", 0.1771, 0.25, 0.6806], ["B", "8d", 0.136, 0.5825, 0.459]], "relaxed_in": "r²SCAN", "starting_structure": "a calculated one from the Materials Project"}, "ground_state": {"method": "r²SCAN", "program": "our DFT code", "energy_above_hull_meV_per_atom": 0, "magnetic_order_without_4f_moments": "none"}, "notes_on_the_results": {"notes": ["The plasma frequency is 2.07 eV along a, 1.88 along b and 1.66 along c, with a root mean square of 1.88. On their own k-mesh, these sums have 0.37 states per eV and atom at the Fermi level.", "The resistivity times λ is 27.9 × 10⁻¹⁶ Ω m² along a, 33.0 along b and 37.8 along c, with a harmonic mean of 32.4."]}, "run_times": {"this_property": ["Our DFT code, r²SCAN single point with band energies, 5 runs (16 atoms, 240 k-points): from 12 s (bands at 180 k-points) to 17 s (bands at 432 k-points) on 16 vCPUs (AMD EPYC), summing to 75 s.", "BoltzTraP2, band interpolation and Boltzmann transport, 3 runs (16 atoms, 4 bands): from 3 s (75 irreducible k-points) to 3 s (432 irreducible k-points) on 4 vCPUs (AMD EPYC), summing to 9 s.", "Together these used 21 vCPU-minutes."]}}